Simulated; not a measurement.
{"formula": "Cs2CuHgBr6", "space_group": "I4/mmm", "property": "electric field gradients and quadrupole couplings", "method": {"name": "r²SCAN+U+rVV10 (U = 3 eV on Cu)", "program": "dft", "known_error": "These runs use the DFT code's usual PAW data, as the ground state did."}, "notes": ["The gradients are for atoms at rest. Vzz is the tensor's principal value of largest size. A coupling is the size of eQVzz/h, for the isotope's tabulated quadrupole moment Q (Stone, IAEA, INDC(NDS)-0833, 2021). A site's number counts its element's sites in the structure's order.", "Spin–orbit coupling is left out, which can move the gradients at and beside Hg. In our tests it moved some heavy elements' by next to nothing, and Bi's in Bi₂Se₃ by over half.", "We haven't compared a gradient at Hg with measurement, so the known error doesn't cover it.", "The gradients are those of the magnetic state, whose order, uneven filling of the orbitals or slight distortion can give a site a gradient or an asymmetry that the structure's symmetry forbids. Where it makes a site's atoms differ, the largest is given. An NQR line leaves out the hyperfine field of that order, which would split it.", "The remaining notes are on the crystal's structure and ground state.", "In our tests on five chlorides and bromides, the gap in r²SCAN with a U was up to 1.5 eV too narrow.", "r²SCAN+U+rVV10 can choose the wrong magnetic order, or give one to a crystal that really has none."], "caution": "The crystal's structure or ground state is in some doubt; see the notes after the results.", "values": {"sites": {"Cs": {"Vzz_1e21_V_per_m2": -0.77, "asymmetry": 0.0, "isotope": "133Cs", "quadrupole_coupling_size_MHz": 0.064, "highest_NQR_line_MHz": 0.014}, "Cu": {"Vzz_1e21_V_per_m2": -7.09, "asymmetry": 0.0, "isotope": "63Cu", "quadrupole_coupling_size_MHz": 37.7, "highest_NQR_line_MHz": 18.8}, "Hg": {"Vzz_1e21_V_per_m2": -39.4, "asymmetry": 0.0, "Vzz_axis": "along c (towards a neighbouring Br)", "isotope": "201Hg", "quadrupole_coupling_size_MHz": 368, "highest_NQR_line_MHz": 184}, "Br1": {"Vzz_1e21_V_per_m2": 46.7, "asymmetry": 0.0, "isotope": "79Br", "quadrupole_coupling_size_MHz": 349, "highest_NQR_line_MHz": 174}, "Br2": {"Vzz_1e21_V_per_m2": 35.0, "asymmetry": 0.14, "isotope": "79Br", "quadrupole_coupling_size_MHz": 261, "highest_NQR_line_MHz": 131}}}, "structure": {"cell": {"a": 7.696, "c": 10.983}, "sites": [["Cs", "4d", 0, 0.5, 0.25], ["Cu", "2a", 0, 0, 0], ["Hg", "2b", 0, 0, 0.5], ["Br", "4e", 0, 0, 0.272], ["Br", "8h", 0.2237, 0.2237, 0]], "relaxed_in": "r²SCAN+U+rVV10 (U = 3 eV on Cu)", "starting_structure": "a calculated one, made by putting other elements into a structure from the Materials Project or the Crystallography Open Database and relaxing it with the learned potential PET-OMat"}, "ground_state": {"method": "r²SCAN+U+rVV10", "program": "dft", "energy_above_hull_meV_per_atom": 0, "magnetic_order": "antiferromagnetic"}, "notes_on_the_results": {"notes": ["The remaining notes are on the crystal's structure and ground state.", "The electrons with a U may settle in several states, and this is the lowest that a search found in this cell."]}, "run_times": {"this_property": ["r²SCAN+U+rVV10 single point with electric field gradients (20 atoms, 64 k-points, spin-polarised): 24 s on 16 vCPUs (Intel Xeon)."]}}